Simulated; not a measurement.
{"formula": "Y2AuGa3", "space_group": "Cm", "property": "Mössbauer parameters", "of": {"nucleus": "197Au"}, "method": {"name": "r²SCAN", "program": "dft", "known_error": "Those of linear gold(I) were 11 to 38% too small, and those of square-planar gold(III) up to 1.9 mm/s off, most of all where the measured one is near zero. These runs use the DFT code's usual PAW data, as the ground state did."}, "notes": ["The hyperfine field rests on the calculated magnetic order, leaves out its orbital and dipolar parts, which can be as large, and isn't given as a value. It has hardly been tested at this nucleus, and may be several times off.", "Spin–orbit coupling is left out, which can move the gradients at and beside Au. In our tests it moved some heavy elements' by next to nothing, and Bi's in Bi₂Se₃ by over half.", "The gradients are those of the magnetic state, whose order, uneven filling of the orbitals or slight distortion can give a site a gradient or an asymmetry that the structure's symmetry forbids.", "The line was fitted to shifts from −1.47 to +2.45 mm/s, so one outside that range may be further off."], "caution": "The crystal's structure or ground state is in some doubt; see the notes after the results.", "values": {"sites": {"Au": {"isomer_shift_mm_per_s": null, "quadrupole_splitting_mm_per_s": 2.07, "Vzz_1e21_V_per_m2": 18.6, "asymmetry": 0.56, "Vzz_axis": "along c", "contact_hyperfine_field_T": null}}}, "structure": {"cell": {"a": 10.425, "b": 4.439, "c": 7.218, "beta": 133.01}, "sites": [["Y", "2a", 0, 0, 0], ["Y", "2a", 0.0718, 0, 0.5785], ["Au", "2a", 0.3665, 0, 0.5767], ["Ga", "2a", 0.3714, 0, 0.1712], ["Ga", "2a", 0.6942, 0, 0.3958], ["Ga", "2a", 0.6983, 0, 0.9921]], "relaxed_in": "r²SCAN", "starting_structure": "a calculated one from the Alexandria database"}, "ground_state": {"method": "r²SCAN", "program": "dft", "energy_above_hull_meV_per_atom": 40, "magnetic_order": "ferromagnetic", "kind_of_order_is_decided_in_this_method": false}, "notes_on_the_results": {"notes": ["The parameters are for atoms at rest. Velocities are for the γ ray of 77.3 keV. The splitting has the sign of eQVzz, for the ground level's tabulated quadrupole moment Q of +547 mb (Stone, IAEA, INDC(NDS)-0833, 2021).", "At Au the isomer shift comes out as +4.13 mm/s.", "At Au the calculation gives a contact hyperfine field of +4.0 T, counted as positive along the crystal's net spin moment.", "By Löwdin's projections in the DFT code, Au's d orbitals hold 9.53 electrons, and dxy + dx²−y² − (dxz + dyz)/2 − dz² is −0.05, with z along the axis of Vzz. These counts move charge from anions to cations, so they compare only between sites with like neighbours, and to about 0.03 electron. A positive imbalance makes Vzz more positive, but uneven p orbitals, which aren't counted, often outweigh it.", "The isomer shift is against a source in Pt, from the density at the nucleus by a straight line that is fitted to the measured shifts of 12 sites. It misses those by nearly a fifth of their range, so the shift isn't given as a value.", "The remaining notes are on the crystal's structure and ground state.", "Another structure of this formula, one built by analogy with a form of Y₂AgGa₃, in space group P3m1, lies 11 meV per atom below the crystal.", "The magnetic order is undecided, since the lowest states are too close to rank with confidence. DFT often gives a metal weak moments that the real one lacks, so this one's may not be real."]}, "run_times": {"this_property": ["r²SCAN single point with electric field gradients (6 atoms, 3,456 k-points, spin-polarised): 4.3 min on 16 vCPUs (Intel Xeon).", "r²SCAN single point with electric field gradients on a coarser k-mesh as a check (6 atoms, 1,440 k-points, spin-polarised): 57 s on 16 vCPUs (Intel Xeon).", "r²SCAN single point (6 atoms, 768 k-points, spin-polarised): 55 s on 16 vCPUs (AMD EPYC).", "Together these used 98 vCPU-minutes."]}}